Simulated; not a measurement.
{"material": "amorphous Hf₀.₇Y₀.₃O₁.₈₅ on 4H-SiC", "family": "amorphous insulators on GaN and silicon carbide", "design": {"channel": "4H-SiC", "host": "Hf", "guest": "Y", "share": 0.3, "nitrogen": 0}, "what": "band alignment of amorphous Hf₀.₇Y₀.₃O₁.₈₅ on 4H-SiC(0001)", "method": "The line-up is the mean of 10 stacks in r²SCAN, and the insulator's edges are the median of 6 vibrating cells in dielectric-dependent PBE0. All were quenched with the learned potential PET-MAD. The channel's edges are HSE06's, with spin–orbit coupling. The code is our DFT code, but for the channel's lattice and spin–orbit shift and the permittivity, which are VASP's. The interfaces are abrupt, with no interlayer. A stack has a gap if r²SCAN gives it over 0.3 eV at its one k-point. The others are averaged in, and the barriers are unsound if they are the majority. The optical permittivity is from r²SCAN in VASP.", "check_against_measurements": {"summary": "Barriers for holes were compared with 18 photoemission values from three groups, mostly of simple oxides on GaN. A change of insulator within one group's values was 0.63 eV off, against 1.03 eV for predicting no change, but among the metal oxides alone it was hardly better than predicting no change. Barriers for electrons failed the same check (1.6 eV off, no better than no change), and oxynitrides, the interface's own dipole and the other properties are unchecked.", "properties": {"barrier for holes": {"bar": "missed, with an error in a change of 0.63 eV, where 0.5 was allowed and predicting no change gives 1.03", "least_change_taken_as_resolved": "0.65 eV"}}, "failed": {"barrier for electrons": "an error in a change of 1.63 eV, against a bar of 0.50 and 1.60 for predicting no change"}}, "known_limit": "Against 12 measured cases on GaN and SiC, ten of this method's conduction edges were within about 0.8 eV, as often high as low. MgO's was about 3 eV too low, and that of an oxide of Al and Ti 1.5 eV too high. So a change in the barrier for electrons between insulators was no better than predicting none.", "caveats": ["By our own rule, a cell is partly crystallised if its cations' strongest Bragg peak is over half a perfect crystal's. Glassy ones have 0.15 to 0.4 of it, and some lie between.", "The hybrid's gaps of these glasses can miss those of real films by about 2 eV either way. Silica's is 9.9 eV against a measured 8.9 (Afanas'ev and Stesmans, 2000), and MgO's barriers on GaN are 2.3 eV for holes and 0.1 for electrons, against a measured 1.2 and 2.8 (Supardan and colleagues, 2019)."], "against_photoemission": "This very pair wasn't compared. In the check's HfO₂ on 4H-SiC, the insulator's conduction edge over the channel's valence edge is 0.23 eV above one group's measured value, and the barrier for holes is 0.57 eV above one group's measured value. This design may miss by another amount.", "percent_of_stacks_with_a_gap": 100.0, "channel_gap_ev": 3.137, "values": {"electron_barrier_ev": 0.724, "hole_barrier_ev": 2.326, "insulator_gap_ev": 6.188, "density_g_cm3": 7.863, "optical_permittivity": 4.006}, "standard_errors_of_sampling": {"electron_barrier_ev": 0.098, "hole_barrier_ev": 0.086, "insulator_gap_ev": 0.085, "density_g_cm3": 0.111, "optical_permittivity": 0.06}, "partly_crystallised_but_counted_with_the_rest": {"stacks": "0 of 10", "cells_of_the_glass": "1 of 6"}, "definitions": "The barrier for holes is the channel's valence edge less the insulator's, and that for electrons is the insulator's conduction edge less the channel's. By our own rule, the glass's valence edge passes over one filled level for every 20 anions, which in oxides usually puts it 0.2 to 0.7 eV under the highest, and with nitrogen can put it further. Its conduction edge passes over up to as many empty levels that are spread over fewer than ten atoms.", "run_times": ["r²SCAN and HSE06 on the channel's crystal in our DFT code (8 atoms): 8 s on 16 vCPUs (Intel Xeon).", "melt, quench and vibrations of the glass with PET-MAD, 6 runs (97 atoms): 1,533 to 2,542 s each on 4 vCPUs (AMD EPYC).", "r²SCAN relaxation of the glass in our DFT code, 6 runs (97 atoms): 140 to 791 s each on 16 vCPUs (AMD EPYC, Intel Xeon).", "levels of the glass in our DFT code, once with HSE06 and twice with dielectric-dependent PBE0, 6 runs (97 atoms): 467 to 721 s each on 16 vCPUs (AMD EPYC, Intel Xeon).", "melt and quench of the insulator on the channel with PET-MAD, 10 runs (274 atoms): 787 to 1,891 s each on 16 vCPUs (AMD EPYC, Intel Xeon).", "r²SCAN relaxation of the stack in our DFT code, 10 runs (370 atoms): 219 to 894 s each on 16 vCPUs (AMD EPYC, Intel Xeon)."]}